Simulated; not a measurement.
{"formula": "C18H22N2O4", "space_group": "P-1", "property": "relaxed structure and formation energy", "method": {"name": "r²SCAN+rVV10", "program": "dft", "known_error": "On molecular and organic crystals with hydrogen in our tests, none with a Hubbard U, it put 14 formation energies 0.1 eV per atom below their measured enthalpies, and made volumes 5% too small, on average. Its competing phases and elements may have used any of our builds. Put on one zero, their energies agreed within 0.13 meV per atom in nine of ten, but about one magnetic run in fifty ended in another state."}, "notes": ["The hull is built from a list of measured and predicted phases of these elements, in the same method. Most of those were relaxed by a learned potential and then loosely by DFT, which in a few left the potential's cell as it was.", "The formation energy leaves out zero-point energy, which matters with so much hydrogen.", "The cohesive energy is relative to free atoms, and not to free molecules.", "An organic compound can lie far above the hull and still keep, since its bonds change only over high barriers.", "The groups are judged by their atoms' distances, and leave out bonds to metals.", "A label such as C1 counts that element's sites, in the structure's order.", "The formation energy is relative to graphite, H₂ molecules, O₂ molecules and N₂ molecules.", "Our list of phases has no other structure of this formula, so none was compared.", "In a crystal of molecules, the gap in r²SCAN+rVV10 was typically 35 to 45% narrower than by G₀W₀ in our tests."], "structure": {"cell": {"a": 7.146, "b": 6.985, "c": 8.514, "alpha": 92.52, "beta": 92.26, "gamma": 114.43}, "sites": [["C", "2i", 0.0163, 0.2688, 0.0049], ["C", "2i", 0.0655, 0.5733, 0.4408], ["C", "2i", 0.0893, 0.1249, 0.281], ["C", "2i", 0.1409, 0.8641, 0.9102], ["C", "2i", 0.2214, 0.3339, 0.0615], ["C", "2i", 0.2558, 0.2579, 0.2031], ["C", "2i", 0.2932, 0.6518, 0.4868], ["C", "2i", 0.3915, 0.4765, 0.9676], ["C", "2i", 0.4341, 0.779, 0.3668], ["H", "2i", 0.0227, 0.6831, 0.1065], ["H", "2i", 0.0243, 0.7072, 0.4311], ["H", "2i", 0.032, 0.4914, 0.3235], ["H", "2i", 0.1149, 0.0641, 0.3907], ["H", "2i", 0.301, 0.9197, 0.9527], ["H", "2i", 0.2723, 0.0762, 0.675], ["H", "2i", 0.3327, 0.5192, 0.5095], ["H", "2i", 0.3333, 0.7504, 0.5976], ["H", "2i", 0.3658, 0.4049, 0.847], ["H", "2i", 0.3731, 0.6241, 0.9597], ["H", "2i", 0.4093, 0.2972, 0.254], ["O", "2i", 0.3702, 0.1718, 0.5923], ["O", "2i", 0.3763, 0.831, 0.2455], ["N", "2i", 0.1054, 0.9345, 0.7732]], "relaxed_in": "r²SCAN+rVV10", "before_relaxation": {"source": "a measured one from the Crystallography Open Database", "space_group": "P-1", "cell": {"a": 7.216, "b": 7.335, "c": 8.845, "alpha": 90.21, "beta": 93.43, "gamma": 115.81}, "sites": [["C", "2i", 0.0185, 0.2673, 0.0101], ["C", "2i", 0.065, 0.569, 0.4412], ["C", "2i", 0.0919, 0.1233, 0.2744], ["C", "2i", 0.1371, 0.8639, 0.9072], ["C", "2i", 0.2223, 0.3309, 0.063], ["C", "2i", 0.2572, 0.2552, 0.199], ["C", "2i", 0.293, 0.649, 0.4833], ["C", "2i", 0.3926, 0.4758, 0.9722], ["C", "2i", 0.4317, 0.7755, 0.3665], ["H", "2i", 0.0129, 0.6866, 0.0812], ["H", "2i", 0.0303, 0.6821, 0.4292], ["H", "2i", 0.0328, 0.495, 0.3446], ["H", "2i", 0.1185, 0.0731, 0.3654], ["H", "2i", 0.273, 0.9046, 0.9446], ["H", "2i", 0.286, 0.096, 0.665], ["H", "2i", 0.324, 0.5349, 0.5033], ["H", "2i", 0.325, 0.7297, 0.5767], ["H", "2i", 0.3706, 0.4198, 0.8696], ["H", "2i", 0.3793, 0.6017, 0.9671], ["H", "2i", 0.3913, 0.2931, 0.2394], ["O", "2i", 0.374, 0.1782, 0.5982], ["O", "2i", 0.3743, 0.8283, 0.2521], ["N", "2i", 0.1024, 0.9356, 0.7757]]}}, "values": {"formation_energy_eV_per_atom": -0.263, "energy_above_hull_meV_per_atom": 138, "cohesive_energy_eV_per_atom": 4.85, "band_gap_eV": 4.1, "gap_is_direct": false, "least_direct_gap_eV": 4.14, "density_g_per_cm3": 1.42, "volume_Å3_per_atom": 8.39, "magnetic_order": "none", "covalent_groups_of_non_metals_per_formula_unit": {"C12H12N2": 1, "C6H10O4": 1}, "dimensions_of_bonding": 0, "is_polar": false, "nearest_neighbours_Å": {"H–O": 1.06, "C–H": 1.08, "C–O": 1.22, "C–N": 1.33, "C–C": 1.38}, "neighbours": {"C1 and C6": "1 H at 1.08 Å and 2 C at 1.38 to 1.40 Å (C–C–C 119 to 120°)", "C2, C7 and C8": "2 H at 1.09 to 1.10 Å (106° apart) and 2 C at 1.50 to 1.52 Å (C–C–C 111 to 115°)", "C3 and C4": "1 H at 1.08 to 1.09 Å, 1 N at 1.33 to 1.34 Å and 1 C at 1.38 to 1.39 Å (N–C–C 122 to 123°)", "C5": "3 C (1 at 1.39, 1 at 1.40 and 1 at 1.50 Å)", "C9": "2 O at 1.22 and 1.32 Å (123° apart) and 1 C at 1.51 Å", "H1, H2, H3, H4, H5, H7, H8, H9, H10 and H11": "1 C at 1.08 to 1.10 Å", "H6": "1 O at 1.06 Å, facing 1 N at 1.51 Å (O–H···N 171°)", "O1": "1 H at 1.06 Å and 1 C at 1.32 Å", "O2": "1 C at 1.22 Å", "N": "2 C at 1.33 and 1.34 Å (118° apart)"}, "lowest_mixture_of_other_formulas": [{"formula": "C", "share_of_atoms": 0.348}, {"formula": "NH3·H2O", "space_group": "Pbca", "share_of_atoms": 0.304, "formation_energy_eV_per_atom": -0.675}, {"formula": "CH4", "space_group": "I-43m", "share_of_atoms": 0.217, "formation_energy_eV_per_atom": -0.258, "structure_is_from": "the Materials Project"}, {"formula": "H2O", "space_group": "R-3", "share_of_atoms": 0.13, "formation_energy_eV_per_atom": -1.067, "structure_is_from": "the Materials Project"}], "energy_above_that_mixture_meV_per_atom": 138}, "measured": ["Measured at an unlisted temperature: a = 7.216 Å, b = 7.335 Å, c = 8.845 Å, α = 90.21°, β = 93.43° and γ = 115.81° (Braga et al., CrystEngComm, 2010; COD 7212874). The relaxed volume is 8.2% smaller. In the measured cell, the relaxed fractional coordinates put every atom but H within 0.07 Å of its measured place, and every H within 0.24 Å. A measured place of H is often rough, above all where it was found with X-rays, which hardly see H and put it too near the atom that it is bonded to.", "Measured: volume 9.14 Å³/atom (293 K, diffraction)."], "notes_on_the_results": {"notes": ["DFT reaches this structure both by itself and after a learned potential has taken the relaxation's first steps. No distortion of lower symmetry was looked for, except any that an order of spins or orbitals brings, so the crystal may be unstable against one.", "Its volume ends 8% smaller than in the measured structure from which it began. The calculation leaves out thermal and zero-point expansion.", "The strongest bonds, judged by their lengths, form separate C₁₂H₁₂N₂ and C₆H₁₀O₄ groups, and the shortest contact between those is H–N at 1.51 Å. Between atoms other than H it is O–N at 2.56 Å.", "No moments survive from a start with parallel spins.", "The band gap is indirect, from the zone-boundary point k = (0, 0.5, −0.5) to Γ. The least direct gap lies at the zone-boundary point k = (0, 0, 0.5). Here k is in the reciprocal axes of the conventional cell."]}, "run_times": {"relaxation_and_ground_state": ["The learned potential PET-MAD, first guess at the structure, which DFT may not use (46 atoms): 20 s on 4 vCPUs (Intel Xeon).", "r²SCAN+rVV10 single point, 2 runs (46 atoms, 24 k-points, spin-polarised): 9 to 11 s each on 16 vCPUs (AMD EPYC).", "r²SCAN+rVV10 relaxation, 5 runs (46 atoms): from 9 s (32 k-points, 2 steps) to 21 s (24 k-points, 15 steps) on 16 vCPUs (AMD EPYC), summing to 80 s.", "r²SCAN+rVV10 single point with band energies, 2 runs (46 atoms, 32 k-points): 9 s (bands at 22 k-points) and 14 s (bands at 105 k-points) on 16 vCPUs (AMD EPYC).", "Together these used 34 vCPU-minutes."]}}